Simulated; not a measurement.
{"formula": "Ac2MgMnS5", "space_group": "Cmc2_1", "property": "refractive index and optical absorption", "method": {"name": "r²SCAN by independent particles, moved to HSE06's gap, without excitons, local fields, phonons or spin–orbit coupling", "program": "dft", "known_error": "We have no test on magnets, and in our tests on 54 other crystals with direct gaps over 1.2 eV, it missed the refractive index measured below the gap by 3% on average."}, "notes": ["In a magnet one shift for all transitions is crude, and those within an ion's own shell, which colour many such crystals, are missing.", "The onsets share the error of HSE06's gap. In our tests on eight chalcogenides of divalent manganese, HSE06 missed the measured gap by 0.3 eV on average, and was about 1 eV too narrow in the one oxide.", "The remaining notes are on the crystal's structure and ground state.", "r²SCAN can choose the wrong magnetic order, or give one to a crystal that really has none."], "caution": "Some of these results are doubtful; see the notes after them.", "structure": {"cell": {"a": 4.116, "b": 17.062, "c": 11.919}, "sites": [["Mg", "4a", 0, 0.2056, 0], ["Mn", "4a", 0, 0.4416, 0.4439], ["Ac", "4a", 0, 0.1154, 0.6753], ["Ac", "4a", 0, 0.1321, 0.291], ["S", "4a", 0, 0.0513, 0.0394], ["S", "4a", 0, 0.29, 0.6446], ["S", "4a", 0, 0.3113, 0.3501], ["S", "4a", 0, 0.3537, 0.9881], ["S", "4a", 0, 0.4976, 0.7638]], "relaxed_in": "r²SCAN", "starting_structure": "a calculated one from the Alexandria database"}, "values": {"refractive_index_at_long_wavelengths": 2.41, "electronic_permittivity": 5.81, "refractive_index_at_589_nm": 2.53, "refractive_index_at_589_nm_by_polarisation": {"along a": 2.55, "along b": 2.52, "along c": 2.52}, "birefringence_at_long_wavelengths": 0.034, "birefringence_at_589_nm": 0.033, "abbe_number": null, "onset_of_direct_absorption_at_1_per_μm_eV": 3.16, "onset_above_band_gap_eV": 0.97, "onset_of_direct_absorption_at_10_per_μm_eV": 3.8, "direct_absorption_at_589_nm_per_μm": 0, "efficiency_of_an_ideal_solar_cell_0.5_μm_thick_by_direct_absorption_percent": 4.4}, "ground_state": {"method": "r²SCAN", "program": "dft", "energy_above_hull_meV_per_atom": 2, "magnetic_order": "antiferromagnetic"}, "notes_on_the_results": {"notes": ["Every transition is moved up by 0.70 eV, which makes the least direct gap 2.39 eV, as in HSE06. The band gap in HSE06 is 2.19 eV, and without phonons nothing is absorbed between the two.", "The transition across r²SCAN's least direct gap is forbidden or nearly so: its Kane energy 2|p|²/m is under 0.01 eV. The first transition at that point whose mean Kane energy is 1 eV or more lies 1.68 eV higher.", "Direct absorption that is under 1 per μm, but can still matter in a thick piece, begins at the least direct gap of 2.39 eV.", "Some polarisation reaches 1 per μm at 3.09 eV, and at 3.35 eV all of them do, a spread of 0.26 eV. By axis, it is first reached at 3.35 eV along a, 3.09 eV along b and 3.11 eV along c.", "Up to 9 eV, the mean ε₂, smoothed by 0.1 eV, has a peak of 11 at 7.0 eV.", "The mean index rises by 0.1033 from 656 to 486 nm, for an Abbe number of 14.8, which doesn't count, since the crystal absorbs at or near those wavelengths.", "Sunlight (AM1.5G) offers 10.8 mA/cm² above the band gap of 2.19 eV, of which a film 500 nm thick on a mirror, with no reflection at its front, absorbs 2.6 by direct transitions. With only the radiative loss of a perfect absorber with that gap, a film's efficiency would be 4.4%.", "The order of its spins splits polarisations that the given structure makes alike, so the spread of the onsets is unsure, and the birefringence may owe something to that order.", "The remaining notes are on the crystal's structure and ground state.", "Without a U, the gap in r²SCAN of a compound with moments on an open d shell can be several times too narrow."]}, "run_times": {"this_property": ["HSE06 single point with band energies (36 atoms, 6 k-points, bands at 3 k-points, spin-polarised): 2.4 min on 32 vCPUs (Intel Xeon).", "r²SCAN single point with independent-particle optics, 2 runs (36 atoms, 60 k-points, spin-polarised): 5.3 min (1 k-point for the optics, 177 empty bands) and 3.0 h (270 empty bands, k·p interpolation between the k-points) on 16 vCPUs (Intel Xeon).", "Together these used 50 vCPU-hours."]}}